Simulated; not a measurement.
{"formula": "C8H11N3O3S", "space_group": "P-1", "property": "refractive index and optical absorption", "method": {"name": "r²SCAN+rVV10 by independent particles, moved to HSE06's gap, without excitons, local fields, phonons or spin–orbit coupling", "program": "dft", "known_error": "In our tests on three crystals of molecules or rare-gas atoms the refractive index was 6 to 9% too high, partly because their relaxed cells are denser than the measured ones."}, "notes": ["Local fields, which are strong in a molecule or a molecular ion, would lower the index most along its bonds, and can halve the birefringence, though they hardly changed a carbonate's.", "The onsets rest on HSE06's gap, which is too narrow in such crystals, and leave out excitons, which lower a real edge and so take back much of that error, or reverse it. In our two tests, that gap lay 0.3 and 0.4 eV above the measured edge of absorption.", "Coordinates of k are in the reciprocal axes of the conventional cell.", "The remaining notes are on the crystal's structure and ground state.", "In a crystal of molecules, the gap in r²SCAN+rVV10 was typically 35 to 45% narrower than by G₀W₀ in our tests."], "caution": "The crystal's structure or ground state is in some doubt; see the notes after the results.", "values": {"refractive_index_at_long_wavelengths": 1.69, "electronic_permittivity": 2.86, "refractive_index_at_589_nm": 1.72, "refractive_index_at_589_nm_by_polarisation": {"at 38° from c": 1.57, "at 27° from a": 1.78, "at 55° from b": 1.81}, "birefringence_at_long_wavelengths": 0.213, "birefringence_at_589_nm": 0.235, "abbe_number": 29, "onset_of_direct_absorption_at_1_per_μm_eV": 4.76, "onset_above_band_gap_eV": 0.04, "onset_of_direct_absorption_at_10_per_μm_eV": 4.88, "direct_absorption_at_589_nm_per_μm": 0, "efficiency_of_an_ideal_solar_cell_0.5_μm_thick_by_direct_absorption_percent": 0.0}, "structure": {"cell": {"a": 7.654, "b": 7.914, "c": 9.082, "alpha": 77.35, "beta": 96.24, "gamma": 111.14}, "sites": [["C", "2i", -0.0053, -0.0088, 0.2065], ["C", "2i", 0.0721, 0.7318, 0.1867], ["C", "2i", 0.131, 0.9089, 0.2189], ["C", "2i", 0.1871, 0.1015, 0.8389], ["C", "2i", 0.2281, 0.2744, 0.8734], ["C", "2i", 0.2723, 0.0911, 0.4757], ["C", "2i", 0.3333, 0.0251, 0.2351], ["C", "2i", 0.4291, 0.7388, 0.6505], ["H", "2i", 0.0341, 0.1299, 0.2279], ["H", "2i", 0.1547, -0.0386, 0.4849], ["H", "2i", 0.2107, 0.5591, 0.9639], ["H", "2i", 0.2207, 0.2061, 0.4614], ["H", "2i", 0.2957, 0.0411, 0.851], ["H", "2i", 0.3408, 0.7497, 0.7312], ["H", "2i", 0.3668, 0.3501, 0.9142], ["H", "2i", 0.3583, 0.0895, 0.5795], ["H", "2i", 0.3861, 0.7659, -0.0078], ["H", "2i", 0.3639, 0.7501, 0.5379], ["H", "2i", 0.4468, 0.6041, 0.6806], ["O", "2i", 0.1058, 0.4091, 0.2376], ["O", "2i", 0.3778, 0.6719, 0.3035], ["O", "2i", 0.4379, 0.043, 0.1333], ["N", "2i", 0.1012, 0.3566, 0.8592], ["N", "2i", 0.3026, 0.6344, 0.0373], ["N", "2i", 0.3883, 0.1152, 0.3506], ["S", "2i", 0.2242, 0.6002, 0.202]], "relaxed_in": "r²SCAN+rVV10", "starting_structure": "a measured one from the Crystallography Open Database"}, "ground_state": {"method": "r²SCAN+rVV10", "program": "dft", "energy_above_hull_meV_per_atom": 235, "magnetic_order": "none"}, "notes_on_the_results": {"notes": ["Every transition is moved up by 0.97 eV, which makes the least direct gap 4.76 eV, as in HSE06. The band gap in HSE06 is 4.72 eV, and without phonons nothing is absorbed between the two.", "The transition across r²SCAN+rVV10's least direct gap, at a point near k = (0.03, 0.43, 0.17), is weak: its Kane energy 2|p|²/m is 0.20 eV, as a mean over polarisations. The first transition at that point whose mean Kane energy is 1 eV or more lies 0.56 eV higher.", "Some polarisation reaches 1 per μm at 4.76 eV, and at 4.84 eV all of them do, a spread of 0.08 eV. The first polarisation lies at 33° from c and the last at 53° from a, 87° apart.", "Up to 12 eV, the mean ε₂, smoothed by 0.1 eV, has peaks of 2.7 at 5.6 eV, 3.4 at 6.5 eV, 3.4 at 6.9 eV and 0.58 at 7.5 eV.", "The remaining notes are on the crystal's structure and ground state.", "The crystal's relaxation moved far from the starting structure.", "Its volume ends 10% smaller than in the measured structure from which it began. The calculation leaves out thermal and zero-point expansion."]}, "run_times": {"this_property": ["HSE06 single point with band energies (52 atoms, 12 k-points, bands at 9 k-points): 54 s on 16 vCPUs (Intel Xeon).", "r²SCAN+rVV10 single point with independent-particle optics (52 atoms, 36 k-points, 18-point k-mesh for the optics, 205 bands, k·p interpolation between the k-points): 30 s on 16 vCPUs (Intel Xeon).", "r²SCAN+rVV10 single point with independent-particle optics (52 atoms, 36 k-points, 1 k-point for the optics, 78 empty bands): 23 s on 16 vCPUs (Intel Xeon).", "Together these used 29 vCPU-minutes."]}}